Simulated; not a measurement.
{"formula": "VRuIrGa", "space_group": "F-43m", "property": "magnetic ground state among collinear orders", "method": {"name": "r²SCAN", "program": "dft", "known_error": "On metals of V to Ni other than oxides and halides in our tests, it told rightly whether a magnet has a net moment or is an antiferromagnet in 82 of 96, made strong magnets' net moments 14% too large on average, and gave moments to 13 of 22 that have no magnetic order. Its competing phases and elements may have used any of our builds. Put on one zero, their energies agreed within 0.13 meV per atom in nine of ten, but about one magnetic run in fifty ended in another state."}, "notes": ["The moments are spins alone, and a site's is that within a sphere whose radius is about 0.4 of its atom's shortest bond.", "The values with spin–orbit coupling rest on a further run, with no atom moved and the spins started along c. All the others leave it out.", "The polarisation is averaged over about 0.1 eV.", "Moments that are too large can reverse the polarisation's sign, as they do in iron.", "In our tests r²SCAN made most magnetic metals' net moments too large, a few by over half. A weak moment can be several times too large, and even a large one may not be real."], "caution": "Some of these results are doubtful; see the notes after them.", "structure": {"cell": {"a": 6.013}, "sites": [["V", "4a", 0, 0, 0], ["Ru", "4c", 0.25, 0.25, 0.25], ["Ir", "4d", 0.75, 0.75, 0.75], ["Ga", "4b", 0.5, 0.5, 0.5]], "relaxed_in": "r²SCAN", "starting_structure": "a calculated one from the Alexandria database"}, "values": {"magnetic_order": "ferromagnetic", "kind_of_order_is_decided_in_this_method": false, "net_moment_μB_per_formula_unit": 1.0, "magnetisation_T": 0.22, "site_moments_μB": {"V": 1.03, "Ru": -0.1}, "spin_polarisation_at_fermi_level_percent": 98, "with_spin_orbit": {"sizes_of_spin_moments_μB": {"V": 1.03}, "net_spin_moment_μB_per_formula_unit": 1.0}, "without_it_on_the_same_k_points": {"sizes_of_spin_moments_μB": {"V": 1.03}, "net_spin_moment_μB_per_formula_unit": 1.0}, "list_of_orders": [{"order": "parallel spins", "energy_meV_per_magnetic_atom": 0}, {"order": "spins opposed in 2/3 of the V–V pairs at 4.25 Å and none at 6.01 Å", "energy_meV_per_magnetic_atom": 3.9}, {"order": "spins opposed in 2/3 of the V–V pairs at 4.25 Å and 1/3 at 6.01 Å", "energy_meV_per_magnetic_atom": 4.7}, {"order": "spins opposed in half of the V–V pairs at 4.25 Å and all at 6.01 Å", "energy_meV_per_magnetic_atom": 32}]}, "ground_state": {"method": "r²SCAN", "program": "dft", "energy_above_hull_meV_per_atom": 35}, "notes_on_the_results": {"notes": ["By their coarse meshes of k-points, the list's energies can be several meV off.", "The magnetic order is undecided, since the lowest states are too close to rank with confidence. One of them has opposed spins and no net moment, and the values are for another.", "This is the lowest state found from five collinear starts. The list's distances and energies, per V, are from rougher runs with fewer k-points, on the structure relaxed from parallel spins. With the two compared states relaxed and with the full k-points, the best other state lies 3.9 meV per V higher. The list leaves out the state without moments, which lies at +208.", "It isn't a half-metal: the minority spin has a gap of 0.09 eV, but the Fermi level lies 0.14 eV below it."]}}